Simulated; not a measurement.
{"formula": "CrP3O9", "space_group": "P2_1/c", "property": "altermagnetism and spin splitting", "method": {"name": "r²SCAN+U (U = 1 eV on Cr)", "program": "dft", "known_error": "Its classing of a given order agreed with a second analysis for all 137 antiferromagnets in our tests, and r²SCAN overstated the largest splitting by 40% in the one metal that we set against photoemission (Yang et al., arXiv:2405.12575)."}, "notes": ["These values belong to the calculated collinear order, which may well not be the real one, and another order would have others.", "The splittings leave out spin–orbit coupling, and are between each band and the same band of the other spin at its k-point. Bands are paired in order of energy, which understates a splitting where they cross.", "A mean splitting is over a k-mesh with points where symmetry allows no splitting, which in our tests made it typically 5% too low, and can hide most of a small one.", "The search can miss an order that alternates from cell to cell, which would be no altermagnet. In our tests on 166 altermagnets that such a search had put below all other sorts of order, a missed one cut that lead by over 25% in a quarter of them, and lay below the altermagnet in two.", "The remaining notes are on the crystal's structure and ground state.", "In our tests on oxides, the gap in r²SCAN with a U missed measured ones by 0.5 eV on average, and was about as often too wide as too narrow.", "r²SCAN+U can choose the wrong magnetic order, or give one to a crystal that really has none."], "caution": "The crystal's structure or ground state is in some doubt; see the notes after the results.", "structure": {"cell": {"a": 6.249, "b": 15.288, "c": 8.342, "beta": 105.94}, "sites": [["Cr", "4e", 0.1181, 0.1371, 0.376], ["P", "4e", 0.1498, 0.0444, 0.7208], ["P", "4e", 0.2067, 0.1609, 0.0161], ["P", "4e", 0.4126, 0.6127, 0.208], ["O", "4e", 0.0531, 0.0111, 0.3397], ["O", "4e", 0.0666, 0.1533, 0.1339], ["O", "4e", 0.1621, 0.0744, 0.9051], ["O", "4e", 0.1729, 0.1221, 0.6193], ["O", "4e", 0.183, 0.2377, 0.9047], ["O", "4e", 0.1976, 0.6595, 0.1442], ["O", "4e", 0.3698, 0.5138, 0.2536], ["O", "4e", 0.4339, 0.1124, 0.4002], ["O", "4e", 0.4648, 0.1518, 0.113]], "relaxed_in": "r²SCAN+U (U = 1 eV on Cr)", "starting_structure": "a measured one from the Crystallography Open Database"}, "values": {"is_altermagnet": true, "largest_spin_moment_within_a_sphere_μB": 2.43, "wave_type": "d", "mean_splitting_in_the_top_1_eV_of_filled_states_eV": 0.0, "mean_splitting_in_the_bottom_1_eV_of_empty_states_eV": 0.0, "largest_splitting_in_those_filled_states_eV": 0.002, "is_clearly_below_other_sorts_of_order": false, "best_other_order_less_best_altermagnet_meV_per_magnetic_atom": 0.1}, "ground_state": {"method": "r²SCAN+U", "program": "dft", "energy_above_hull_meV_per_atom": 0, "magnetic_order": "antiferromagnetic", "kind_of_order_is_decided_in_this_method": false}, "notes_on_the_results": {"notes": ["In the calculated order, spins are parallel out to 5.07 Å, and opposed in all of the Cr–Cr pairs at 5.42 Å and in none at 6.25 Å. The real crystal's pattern can be another.", "It is an altermagnet, of d-wave type. No translation or inversion takes one spin's atoms to the other's, but a twofold screw rotation does. So the two spins' bands are split, with a sign that changes across two surfaces through Γ. Of the orders that were searched, the best that isn't an altermagnet lies within 0.5 meV per Cr of it, which is too close to rank. That compares the best order of each sort on the structure and k-points of the search's rougher runs, and so leaves out what each gains by relaxing. Some planes of its magnetic atoms lie 4.6 Å apart, and with the spins reversed in every other period across those it would be no altermagnet. With no atom moved, that order lies 0.7 meV per Cr higher. The energy that is given for the best other order counts that one too.", "The remaining notes are on the crystal's structure and ground state.", "The magnetic order is undecided, since the lowest states are too close to rank with confidence.", "The gap depends on the order: in r²SCAN+U and on the same k-points, another state, with a net moment of 3.0 μB per formula unit, has a gap that is 0.07 eV narrower."]}, "run_times": {"this_property": ["r²SCAN+U single point, 2 runs (spin-polarised): 17 s (52 atoms, 12 k-points) and 32 s (104 atoms, 6 k-points) on 16 vCPUs (AMD EPYC)."]}}